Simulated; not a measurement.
{"formula": "C9H10ClNO3S", "space_group": "P-1", "property": "spin–orbit splittings at the band edges", "method": {"name": "r²SCAN with spin–orbit coupling", "program": "dft", "known_error": "In our tests on 11 semiconductors with no atom heavier than tellurium, r²SCAN's split-off energies were typically 5% under the measured ones (in Carrier and Wei, arXiv:cond-mat/0403409), while its gaps are usually too narrow, and its spin splittings have had only one test against measurement (Sakano et al., arXiv:1205.3005)."}, "notes": ["The bands, and so the gap, were made self-consistent with spin–orbit coupling, with no atom moved.", "The crystal has an inversion, which with time reversal keeps every level twofold, so no band's spins are split.", "Coordinates of k are in the reciprocal axes of the conventional cell.", "The remaining notes are on the crystal's structure and ground state.", "In a crystal of molecules, the gap in r²SCAN+rVV10 was typically 35 to 45% narrower than by G₀W₀ in our tests."], "structure": {"cell": {"a": 7.267, "b": 7.343, "c": 10.415, "alpha": 92.82, "beta": 109.84, "gamma": 103.5}, "sites": [["C", "2i", -0.0069, 0.229, 0.4577], ["C", "2i", 0.0125, 0.3607, 0.6791], ["C", "2i", 0.1084, 0.3245, 0.5888], ["C", "2i", 0.1993, 0.6967, 0.3581], ["C", "2i", 0.2171, 0.8276, 0.5829], ["C", "2i", 0.2741, 0.1831, 0.9431], ["C", "2i", 0.3102, 0.7897, 0.4921], ["C", "2i", 0.3115, 0.6646, 0.2658], ["C", "2i", 0.2988, 0.0547, 0.0529], ["H", "2i", 0.0663, 0.1989, 0.3873], ["H", "2i", 0.1295, 0.3448, 0.0272], ["H", "2i", 0.2342, 0.6824, 0.1594], ["H", "2i", 0.2182, 0.9105, 0.0025], ["H", "2i", 0.272, 0.3723, 0.6231], ["H", "2i", 0.3076, 0.9028, 0.6853], ["H", "2i", 0.3314, 0.5214, 0.2639], ["H", "2i", 0.4615, 0.764, 0.3027], ["H", "2i", 0.4743, 0.8344, 0.525], ["H", "2i", 0.4596, 0.0635, 0.1005], ["O", "2i", 0.0746, 0.6104, 0.8904], ["O", "2i", 0.3345, 0.1536, 0.8505], ["O", "2i", 0.3705, 0.5639, 0.8398], ["N", "2i", 0.1838, 0.3249, 0.9508], ["S", "2i", 0.1719, 0.4863, 0.842], ["Cl", "2i", 0.2092, 0.1037, 0.1873]], "relaxed_in": "r²SCAN+rVV10", "starting_structure": "a measured one from the Crystallography Open Database"}, "values": {"r²SCAN_gap_without_the_coupling_eV": 3.96, "r²SCAN_gap_with_the_coupling_eV": 3.96, "valence_top_at": "near k = (0.08, −0.5, 0.5)", "conduction_bottom_at": "zone-boundary point k = (−0.5, 0.5, 0.5)", "valence_spin_splitting_meV": 0, "valence_spin_splitting_coefficient_α_eV_Å": 0, "conduction_spin_splitting_meV": 0, "conduction_spin_splitting_coefficient_α_eV_Å": 0}, "ground_state": {"method": "r²SCAN+rVV10", "program": "dft", "energy_above_hull_meV_per_atom": 267, "magnetic_order": "none"}, "notes_on_the_results": {"notes": ["Without the coupling, neither edge is a threefold level that lies clear of the other bands, so no split-off energy is given.", "The remaining notes are on the crystal's structure and ground state.", "Its volume ends 6% smaller than in the measured structure from which it began. The calculation leaves out thermal and zero-point expansion."]}, "run_times": {"this_property": ["r²SCAN single point, 2 runs (50 atoms): 7 s (18 k-points) and 14 s (90 k-points) on 16 vCPUs.", "r²SCAN single point with band energies, 3 runs (50 atoms, 18 k-points): from 11 s (bands at 30 k-points) to 38 s (bands at 91 k-points) on 16 vCPUs (AMD EPYC), summing to 61 s.", "r²SCAN+SOC single point with band energies (50 atoms, 18 k-points, with a search for the band edges over many further k-points): 19 s on 16 vCPUs (Intel Xeon).", "Together these used 27 vCPU-minutes."]}}